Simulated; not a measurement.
{"formula": "NaTlCdF6", "space_group": "P4_2nm", "property": "band gap", "method": {"name": "HSE06, without phonons or spin–orbit coupling, but for the values that name the coupling", "program": "dft"}, "notes": ["HSE06's band edges were sought on its k-mesh, at points where the ground state's bands lie at or near their edges, and where its own levels pointed to a narrower gap. So a place that symmetry doesn't fix is usually taken from those bands, and is only rough.", "The change that spin–orbit coupling makes to the gap is from HSE06 made self-consistent with it.", "Coordinates of k are in the reciprocal axes of the conventional cell."], "values": {"band_gap_eV": 4.61, "gap_type": "indirect", "valence_top_at": "near k = (0.23, 0.23, 0)", "conduction_bottom_at": "Γ", "least_direct_gap_eV": 4.91, "least_direct_gap_at": "Γ", "band_gap_with_spin_orbit_eV": 4.59, "least_direct_gap_with_spin_orbit_eV": 4.88}, "structure": {"cell": {"a": 5.107, "c": 10.48}, "sites": [["Na", "2a", 0, 0, 0], ["Tl", "2a", 0, 0, 0.334], ["Cd", "2a", 0, 0, 0.6666], ["F", "4c", 0.1892, 0.1892, 0.4963], ["F", "4c", 0.1939, 0.1939, 0.1747], ["F", "4c", 0.1997, 0.1997, 0.8298]], "relaxed_in": "r²SCAN", "starting_structure": "a calculated one from the Alexandria database"}, "ground_state": {"method": "r²SCAN", "program": "dft", "energy_above_hull_meV_per_atom": 25, "band_gap_eV": 3.31, "band_gap_with_spin_orbit_eV": 3.29, "magnetic_order": "none"}, "notes_on_the_results": {"on_the_method": {"known_error": "In our tests on ten ionic halides to which it gave 4 to 6 eV, HSE06 was 1.1 to 2.6 eV narrower than the measured band gap."}}, "run_times": {"this_property": ["HSE06 single point with band energies, 2 runs (18 atoms): 12 s (16 k-points, bands at 1 k-point) and 25 s (18 k-points, bands at 5 k-points) on 16 vCPUs.", "HSE06+SOC single point with band energies (18 atoms, 16 k-points, bands at 1 k-point): 54 s on 32 vCPUs (Intel Xeon).", "Together these used 39 vCPU-minutes."]}}